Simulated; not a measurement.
{"formula": "Mg3N2", "space_group": "Ia-3", "property": "core-level shift in X-ray photoemission", "of": {"line": "N 1s", "reference": "TiN, in space group 225"}, "method": {"name": "r²SCAN without spin–orbit coupling, with a core electron taken out of one atom in a supercell of 40 atoms, and the valence electrons relaxed (ΔSCF). Our own script subtracts the reference crystal's result", "program": "VASP 6.6.1, with our DFT code and pydefect 0.10.1 for a charged supercell's images", "known_error": "In our tests on 31 lines of mostly covalent crystals with a gap and no oxygen or halogen, it missed the measured shifts by 0.3 eV on average, usually too high, and by about 0.9 in diamond, AlN and ZnS, while in ionic oxides most shifts were about 1 eV too high."}, "notes": ["The hole leaves the supercell charged. The screening part includes a correction of +0.54 eV for its periodic images, with the electrons' permittivity of 4.9 that our DFT code gives in r²SCAN.", "Counted from the valence band's top, as the known error's measurements of such crystals are too, a shift tells as much of that top as of the atom's charge. Counted from the Fermi level, as most spectra are, the line would lie higher by up to that top's real distance from the conduction band. The top is r²SCAN's, whose error differs between kinds of state, so a small shift between two crystals with unlike tops may be the functional's.", "The sites of N are numbered as the structure lists them, and a value without a site is the mean over its atoms.", "A positive shift is a higher binding energy than the reference's. The initial-state part is from the level's depth in the ground state, and the screening part is positive where the hole is screened less well than in the reference. Satellites, vibrations and surfaces are left out.", "The level's depth is from the crystal's own cell, and the screening part from two runs of the supercell with the same settings, with the hole and without. There the hole's atom is a species of its own, and the others may have softer PAW files.", "The reference was calculated at its measured structure.", "The remaining notes are on the crystal's structure and ground state.", "The gap in r²SCAN is typically 20 to 30% too narrow, by our tests."], "structure": {"cell": {"a": 9.932}, "sites": [["Mg", "48e", 0.0978, 0.139, 0.6322], ["N", "8a", 0, 0, 0], ["N", "24d", 0.2808, 0, 0.25]], "relaxed_in": "r²SCAN", "starting_structure": "a calculated one from the Materials Project"}, "values": {"binding_energy_from_the_valence_band_top_eV": 394.42, "binding_energy_shift_eV": -2.75, "initial_state_part_eV": -3.67, "screening_part_eV": 0.91, "binding_energy_from_the_valence_band_top_by_site_eV": {"N1": 394.43, "N2": 394.41}, "binding_energy_shift_by_site_eV": {"N1": -2.74, "N2": -2.76}, "initial_state_part_by_site_eV": {"N1": -3.63, "N2": -3.68}, "screening_part_by_site_eV": {"N1": 0.89, "N2": 0.92}, "counted_from": "the valence band's top", "reference_counted_from": "the Fermi level"}, "ground_state": {"method": "r²SCAN", "program": "our DFT code", "energy_above_hull_meV_per_atom": 0, "magnetic_order": "none"}, "run_times": {"this_property": ["Our DFT code, r²SCAN DFPT permittivity and Born charges with their ground state (40 atoms, 32 k-points, 432-point k-mesh for the field's response in a reduced basis): 4.8 min on 16 vCPUs (AMD EPYC).", "pydefect, image-charge correction: 2 s on 4 vCPUs (AMD EPYC).", "Its runs, timed or not, include those on its reference."]}}